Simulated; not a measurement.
{"formula": "SrMgPt2Ga2", "space_group": "P-3m1", "property": "relaxed structure and formation energy", "method": {"name": "r²SCAN", "program": "our DFT code", "known_error": "On alloys and other crystals with few anions or none in our tests, it missed measured formation enthalpies by 0.05 eV per atom and volumes by 1.5% on average. Its competing phases and elements may have used one too. Put on one zero, their energies agreed within 0.13 meV per atom in nine of ten, but about one magnetic run in fifty ended in another state."}, "notes": ["A learned potential took the relaxation's first steps, and DFT finished it. No distortion of lower symmetry was looked for, except any that an order of spins or orbitals brings, so the crystal may be unstable against one.", "The values with spin–orbit coupling rest on a further run, with no atom moved. All the others leave it out. In our tests on six compounds, our DFT code and VASP differed by 0.01 eV per atom on average in the coupling's effect on the formation energy.", "The hull is built from a list of measured and predicted phases of these elements, in the same method. Most of those were relaxed by a learned potential and then loosely by DFT, which in a few left the potential's cell as it was.", "In our tests the cohesive energies of 22 transition metals missed by 0.4 eV per atom on average, and a compound carries its elements' errors in proportion.", "The states at the Fermi level are averaged over about 0.1 eV.", "Our list of phases has no other structure of this formula, so none was compared."], "values": {"formation_energy_eV_per_atom": -0.888, "energy_above_hull_meV_per_atom": 0, "cohesive_energy_eV_per_atom": 4.31, "band_gap_eV": 0.0, "states_at_fermi_level_per_eV_per_atom": 0.38, "unenhanced_sommerfeld_coefficient_mJ_per_K2_per_mol_of_atoms": 0.9, "density_g_per_cm3": 8.8, "volume_Å3_per_atom": 20.17, "magnetic_order": "none", "formation_energy_with_spin_orbit_eV_per_atom": -0.866, "band_gap_with_spin_orbit_eV": 0.0, "states_at_fermi_level_with_spin_orbit_per_eV_per_atom": 0.37, "dimensions_of_bonding": 3, "is_polar": false, "nearest_neighbours_Å": {"Pt–Ga": 2.53, "Mg–Pt": 2.86, "Sr–Ga": 3.4}, "neighbours": {"Sr": "6 Ga at 3.40 Å, 6 Pt at 3.43 Å and 2 Mg at 3.64 Å", "Mg": "6 Pt at 2.86 Å, 6 Ga at 2.88 Å and 2 Sr at 3.64 Å", "Pt": "4 Ga (3 at 2.53 and 1 at 2.71 Å), 3 Mg at 2.86 Å and 3 Sr at 3.43 Å", "Ga": "4 Pt (3 at 2.53 and 1 at 2.71 Å), 3 Mg at 2.88 Å and 3 Sr at 3.40 Å"}, "shortest_distances_of_other_pairs_Å": {"Pt–Pt": 3.67, "Ga–Ga": 3.73}, "lowest_mixture_of_other_formulas": [{"formula": "SrPtGa2", "space_group": "Cmcm", "share_of_atoms": 0.667, "formation_energy_eV_per_atom": -0.835, "structure_is_by_analogy": true}, {"formula": "MgPt", "space_group": "P4/mmm", "share_of_atoms": 0.333, "formation_energy_eV_per_atom": -0.912, "structure_is_by_analogy": true}], "energy_above_that_mixture_meV_per_atom": -27}, "structure": {"cell": {"a": 4.379, "c": 7.288}, "sites": [["Sr", "1a", 0, 0, 0], ["Mg", "1b", 0, 0, 0.5], ["Pt", "2d", "1/3", "2/3", 0.3171], ["Ga", "2d", "1/3", "2/3", 0.6884]], "relaxed_in": "r²SCAN", "before_relaxation": {"source": "a calculated one from the Alexandria database", "space_group": "P-3m1", "cell": {"a": 4.409, "c": 7.364}, "sites": [["Sr", "1a", 0, 0, 0], ["Mg", "1b", 0, 0, 0.5], ["Pt", "2d", "1/3", "2/3", 0.3163], ["Ga", "2d", "1/3", "2/3", 0.6916]]}}, "notes_on_the_results": {"notes": ["The formation energy is relative to fcc Sr (ferromagnetic in r²SCAN, unlike the real metal; the moments lower it by about 8 meV per atom), hcp Mg, fcc Pt and α-Ga.", "The relaxed crystal is itself among the listed phases, one from Alexandria.", "No lower state came from starting with parallel spins."]}, "run_times": {"relaxation_and_ground_state": ["The learned potential PET-MAD, first guess at the structure, which DFT may not use (6 atoms): 21 s on 4 vCPUs (AMD EPYC).", "Our DFT code, r²SCAN single point, 5 runs (6 atoms): from 6 s (320 k-points, light settings) to 14 s (320 k-points, spin-polarised, light settings) on 4 vCPUs (AMD EPYC), summing to 57 s.", "Our DFT code, r²SCAN relaxation (6 atoms, 375 k-points, 4 steps): 11 s on 4 vCPUs (AMD EPYC).", "Our DFT code, r²SCAN relaxation (6 atoms, 847 k-points, 5 steps): 8 s on 16 vCPUs (AMD EPYC).", "Our DFT code, r²SCAN single point with band energies (6 atoms, 450 k-points, bands at 237 k-points): 26 s on 4 vCPUs (AMD EPYC).", "Our DFT code, r²SCAN single point with density of states (6 atoms, 196 k-points, 1,568-point k-mesh for the density of states): 17 s on 4 vCPUs (AMD EPYC).", "Our DFT code, r²SCAN+SOC single point with density of states (6 atoms, 196 k-points, 1,568-point k-mesh for the density of states): 19 s on 16 vCPUs (AMD EPYC).", "Together these used 16 vCPU-minutes."]}}